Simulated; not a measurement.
{"formula": "MgPtZn3", "space_group": "Cmcm", "property": "optical response and colour of a metal", "method": {"name": "r²SCAN", "program": "dft", "known_error": "In our tests on 21 metals, its reflectance near 633 nm missed the measured one by 4 percentage points in the median, but by 19 to 28 in copper, TiN and AuAl₂, and in an earlier test by 38 in VN."}, "notes": ["The spectrum is that of independent particles, without local fields or spin–orbit coupling. The free electrons' damping isn't calculated, but taken as 0.1 eV. The transitions between bands are smeared by 0.1 eV, and their lifetimes, which would smooth peaks and dips, are left out.", "A reflectance is a flat surface's at normal incidence, and the colour is that of its mirror reflection in daylight. They and ε are means over polarisations. The film is free-standing and has that mean ε, and the sunlight is AM1.5G. The sphere is far smaller than the wavelength, and a value for a range is a mean over photon energy.", "The lowest plasmon is taken as the first energy at which ε₁ rises through zero with an ε₂ under 2, or under 5 if that zero is sharp. The strongest peak of energy loss can lie far higher. Over 8 eV ε₁ often grazes zero, so the plasmon can be many eV wide, and another zero could have counted. Its energy hasn't been tested against measurement."], "structure": {"cell": {"a": 5.205, "b": 12.855, "c": 4.837}, "sites": [["Mg", "4c", 0, 0.4045, 0.25], ["Pt", "4c", 0, 0.8273, 0.25], ["Zn", "4a", 0, 0, 0], ["Zn", "8g", 0.2449, 0.1605, 0.25]], "relaxed_in": "r²SCAN", "starting_structure": "a calculated one from the Alexandria database"}, "values": {"unscreened_plasma_energy_of_free_electrons_eV": 6.09, "least_unscreened_plasma_energy_over_polarisations_eV": 5.72, "polarisation_of_plasmon_and_onset": "along b", "lowest_plasmon_eV": 11.96, "interband_onset_eV": null, "reflectance_percent": {"450 nm": 63, "550 nm": 71, "633 nm": 71, "650 nm": 72}, "permittivity_at_633_nm": {"ε1": -15, "ε2": 18}, "interband_ε2": {"0.5 eV": 72, "0.75 eV": 64, "1 eV": 51, "1.25 eV": 38, "1.5 eV": 24, "2 eV": 17, "3 eV": 8.7, "5 eV": 4.3}, "plasmonic_quality_−ε1/ε2_at_633_nm": 0.87, "colour_CIELAB": {"L*": 87, "a*": -2, "b*": 6, "C*": 7}, "sunlight_absorbed_by_an_opaque_piece_percent": 27, "daylight_through_a_10_nm_film_percent": 25, "width_of_hyperbolic_range_eV": 0.0, "absorption_of_a_small_sphere_in_water_um2_per_um3": {"400 to 700 nm": 18, "700 to 1350 nm": 3.2}, "mean_interband_ε2_from_800_to_2500_nm": 49}, "ground_state": {"method": "r²SCAN", "program": "dft", "energy_above_hull_meV_per_atom": 105, "magnetic_order": "none"}, "notes_on_the_results": {"notes": ["The free electrons' plasma energy is 6.09 eV (5.7 along a, 6.4 along b and 6.1 along c). The plasmon is given for light polarised along b, where the crystal conducts best. With the transitions between bands, the lowest plasmon lies at 11.96 eV, where that polarisation's ε₁ rises through zero and ε₂, with the free electrons' part, is 1.1.", "For light polarised along b, the ε₂ of the transitions between bands is already over 1 at 0.3 eV, the lowest energy that is looked at, so no onset is given. A clear window, in which it stays under 1 just above the plasmon, is looked for only where the plasmon lies under 5 eV.", "At 633 nm, by axis, ε is −7.1 + 17i along a, −20 + 13i along b and −19 + 23i along c. Depending on the polarisation, it reflects 61% along a, 79% along b and 74% along c, a contrast of 19 points by the unrounded values.", "The absorption of a small sphere of it in water has no strong, clear peak between 0.5 and 5 eV, but rises to 119 μm² per μm³ by 5 eV. The sphere's plasmon needs ε₁ near −3.5 and a small ε₂."]}, "run_times": {"this_property": ["r²SCAN single point with independent-particle optics (10 atoms, 420 k-points, 210-point k-mesh for the optics, 125 bands, k·p interpolation between the k-points): 2.2 min on 4 vCPUs (Intel Xeon)."]}}